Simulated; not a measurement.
{"formula": "CsNiP3O9", "space_group": "R3", "property": "band gap", "method": {"name": "HSE06, without phonons or spin–orbit coupling", "program": "dft", "known_error": "In our tests on 44 magnetic insulators of 3d metals, HSE06 missed the measured gap, mostly an edge of absorption, by 0.7 eV on average, and was usually too wide."}, "notes": ["Whether the gap is direct is judged in the zone of the magnetic cell, which is twice as large as the crystal's primitive cell and folds its bands.", "Excitations within a partly filled d shell can absorb light far below this gap.", "The remaining notes are on the crystal's structure and ground state.", "r²SCAN+U can choose the wrong magnetic order, or give one to a crystal that really has none."], "caution": "The crystal's structure or ground state is in some doubt; see the notes after the results.", "values": {"band_gap_eV": 6.23, "gap_type": "direct", "least_direct_gap_eV": 6.23, "sizes_of_the_largest_moments_within_atomic_spheres_μB": {"Ni": 1.76}}, "structure": {"cell": {"a": 10.252, "c": 7.43}, "sites": [["Cs", "3a", 0, 0, 0], ["Ni", "3a", 0, 0, 0.4993], ["P", "9b", 0.095, 0.7595, 0.3389], ["O", "9b", 0.0122, 0.6606, 0.5153], ["O", "9b", 0.0913, 0.9024, 0.3399], ["O", "9b", 0.1896, 0.0914, 0.6576]], "relaxed_in": "r²SCAN+U (U = 2.4 eV on Ni)", "starting_structure": "a calculated one from the Open Quantum Materials Database"}, "ground_state": {"method": "r²SCAN+U", "program": "dft", "energy_above_hull_meV_per_atom": 0, "band_gap_eV": 5.06, "magnetic_order": "antiferromagnetic"}, "notes_on_the_results": {"notes": ["The remaining notes are on the crystal's structure and ground state.", "The crystal's relaxation moved far from the starting structure."]}, "run_times": {"this_property": ["HSE06 single point with band energies (28 atoms, 3×3×3 k-mesh, bands at 3 k-points, spin-polarised): 84 s on 16 vCPUs (AMD EPYC)."]}}